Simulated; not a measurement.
{"material": "amorphous As₁₉Ge₉Te₅₄Se₁₈", "family": "selector and phase-change alloys", "design": {"base": "Te", "second": "As", "second_percent": 19, "third": "Ge", "third_percent": 9, "fourth": "Se", "fourth_percent": 18}, "nominal_atomic_percent": {"As": 19.0, "Ge": 9.0, "Se": 18.0, "Te": 54.0}, "method": "One cell of this glass, which learned potentials quenched from the melt and DFT then relaxed. One cell's values scatter about the glass's. The melts were cooled under a load, which was chosen to bring six trial glasses near their measured densities. So fast a quench leaves more disorder than a real glass has, and the composition may really crystallise or unmix. VASP then calculated the cells in r²SCAN+rVV10 at one k-point, without spin. A cell counts as relaxed if no force is over 0.15 eV/Å. A learned potential proposes how the ions follow a strain or a field, and directions in which it slides are pinned. That can leave one cell's modulus a fifth too high. The moduli are Voigt's averages, an upper bound. Neighbours are counted within 0.4 Å of the sum of their covalent radii but not across four-membered rings, and their means are over the atoms. The mean bond length averages each kind of bond's median. The formation energy is from the elements' crystals and molecules, whose runs had their own cutoff and k-meshes, with no correction. The electrons' responses are plain r²SCAN's. The spectrum is of independent electrons on a finer mesh, with the empty bands raised by HSE06's shift. Tauc's line is fitted where α is 100,000 to 400,000 per cm. The index is at 1550 nm, from that spectrum alone. The index leaves out the defects' absorption, below the Tauc gap or under 0.25 eV in r²SCAN. A nearly gapless cell's index can be a fifth from the others'.", "check_against_measurements": {"summary": "Against measurements on chalcogenide films and glasses, this method's mean error, and its root-mean-square error in a change, were: density 3% low and 4% (32 cases, and 1 with no value); Young's modulus 14% low and 20% (32 cases); index 7% high and 11% (18 cases); dielectric constant κ 4% high and 24% (8 cases, and 2 with no value); Tauc gap 22% low and 29% (27 cases). Over amorphous materials of all sorts, they were 1% high and 2% for 50 bond lengths, and 1% high and 13% for 53 coordination numbers. Between like materials the Tauc gap did no better than predicting no change. There were too few cases to judge dielectric constant κ. No formation energy or thermal conductivity was compared.", "properties": {"density": {"bar": "met", "least_change_taken_as_resolved": "10%"}, "Young's modulus": {"bar": "missed, with an error in a change of 20%, against a bar of 13% and 44% for predicting no change", "least_change_taken_as_resolved": "22%"}, "refractive index": {"bar": "missed, with an error in a change of 11%, against a bar of 3.5% and 22% for predicting no change", "least_change_taken_as_resolved": "13%"}, "mean bond length": {"bar": "missed, with an error in a change of 2.7% among films, against a bar of 2% and 22% for predicting no change", "least_change_taken_as_resolved": "4%"}, "mean coordination number": {"bar": "missed, with an error in a change of 13% (15% among films), against a bar of 10% and 69% for predicting no change", "least_change_taken_as_resolved": "17%"}}, "failed": {"Tauc gap, between like materials": "an error in a change of 29%, against a bar of 9% and 24% for predicting no change"}}, "atoms_in_the_cell": {"As": 20, "Ge": 9, "Se": 18, "Te": 55}, "density_g_per_cm3": 5.247, "youngs_modulus_gpa": 18.281, "mean_coordination": 2.549, "mean_bond_length_angstrom": 2.649, "formation_energy_ev_per_atom": 0.048, "refractive_index": 4.282, "tauc_gap_ev": 0.818, "bulk_modulus_gpa": 16.563, "shear_modulus_gpa": 6.945, "hse06_gap_between_levels_at_gamma_ev": 0.525, "failures": ["It gave no response to a field. Its gap in r²SCAN is under 0.25 eV, which is too narrow for a finite field."], "structure_from_the_learned_potential": {"cubic_cell_side_angstrom": 14.84, "positions_angstrom": {"As": [[3.919, 4.038, 4.134], [13.676, 4.362, 8.071], [9.774, 11.518, 8.379], [14.136, 8.583, 10.665], [4.784, 3.138, 12.116], [1.508, 12.034, 3.23], [2.577, 13.945, 6.362], [1.437, 8.667, 9.368], [3.791, 11.428, 2.439], [13.746, 2.228, 11.926], [8.769, 3.081, 11.162], [9.443, 4.599, 13.006], [13.952, 13.693, 7.756], [8.057, 7.462, 3.621], [0.137, 8.428, 13.008], [8.7, 10.434, 5.677], [9.55, 3.905, 7.692], [4.073, 3.67, 14.442], [12.037, 11.6, 5.575], [5.25, 13.549, 10.326]], "Ge": [[10.821, 2.808, 14.004], [0.655, 8.407, 5.553], [5.088, 6.502, 1.884], [9.761, 4.48, 4.334], [1.457, 1.59, 1.455], [1.88, 0.259, 13.107], [12.787, 5.788, 14.248], [1.764, 6.482, 8.272], [0.325, 13.105, 1.302]], "Se": [[0.802, 3.711, 2.419], [0.607, 6.136, 6.233], [14.021, 12.953, 5.475], [6.932, 11.771, 4.816], [8.437, 5.315, 6.119], [12.092, 10.972, 7.918], [0.206, 6.018, 13.579], [5.218, 6.047, 4.201], [7.011, 2.306, 12.653], [11.819, 1.043, 12.721], [4.177, 0.269, 12.659], [2.45, 8.482, 4.003], [2.011, 13.134, 14.459], [13.501, 8.677, 4.294], [14.166, 0.362, 1.503], [1.363, 2.419, 13.964], [12.497, 3.733, 0.573], [9.111, 5.683, 2.402]], "Te": [[0.401, 2.518, 4.712], [4.469, 1.052, 9.368], [11.545, 7.529, 5.925], [6.652, 6.749, 13.391], [6.444, 4.65, 0.498], [12.163, 7.747, 1.039], [11.52, 5.772, 11.945], [2.759, 6.584, 0.861], [9.072, 12.984, 2.74], [13.273, 11.373, 0.976], [10.298, 13.575, 5.844], [8.044, 0.112, 9.52], [11.274, 9.037, 12.124], [14.509, 11.16, 11.222], [6.695, 12.729, 8.29], [2.998, 12.308, 9.6], [5.112, 5.644, 11.395], [4.288, 6.343, 7.741], [7.183, 12.201, 0.731], [9.377, 1.947, 4.038], [12.297, 4.661, 4.814], [8.538, 1.551, 6.796], [4.772, 0.514, 6.676], [5.868, 2.558, 2.99], [7.141, 10.559, 11.885], [7.673, 4.715, 9.436], [0.162, 0.038, 11.158], [10.936, 14.204, 1.159], [0.465, 9.764, 2.22], [10.204, 13.277, 10.46], [11.983, 11.771, 12.382], [9.126, 1.394, 0.493], [7.38, 8.703, 7.171], [4.888, 13.735, 2.948], [9.915, 9.302, 3.535], [0.695, 10.214, 7.414], [5.019, 11.632, 13.363], [12.466, 1.883, 4.201], [11.725, 0.329, 7.626], [5.381, 8.741, 10.322], [2.562, 0.233, 3.864], [0.794, 4.689, 9.844], [9.975, 8.725, 14.536], [12.113, 6.487, 8.471], [4.802, 1.32, 0.59], [9.165, 9.049, 9.355], [12.365, 2.697, 9.684], [4.605, 10.438, 8.273], [0.885, 0.801, 7.418], [4.509, 10.217, 4.715], [4.182, 3.674, 6.79], [6.666, 8.549, 1.631], [3.732, 9.248, 14.623], [8.791, 12.694, 13.195], [2.635, 8.706, 12.168]]}}, "structure_relaxed_by_dft": {"cubic_cell_side_angstrom": 14.966, "positions_angstrom": {"As": [[3.932, 4.369, 4.141], [13.927, 4.382, 8.233], [10.012, 11.6, 8.364], [14.461, 8.702, 10.703], [4.733, 2.992, 12.303], [1.385, 11.967, 3.277], [2.548, 14.054, 6.513], [1.67, 8.849, 9.378], [3.748, 11.581, 2.476], [13.98, 2.253, 12.056], [8.732, 3.132, 11.291], [9.463, 4.676, 13.14], [13.938, 13.929, 7.845], [8.156, 7.652, 3.642], [0.177, 8.572, 13.134], [8.714, 10.719, 5.654], [9.509, 3.787, 7.809], [4.142, 3.632, 14.674], [12.249, 11.796, 5.486], [5.147, 13.736, 10.434]], "Ge": [[10.934, 2.879, 14.074], [0.684, 8.429, 5.525], [5.288, 6.644, 1.854], [9.831, 4.562, 4.412], [1.399, 1.6, 1.608], [1.912, 0.189, 13.403], [12.775, 5.97, 14.376], [1.854, 6.609, 8.323], [0.234, 13.109, 1.383]], "Se": [[0.714, 3.623, 2.634], [0.66, 6.183, 6.304], [14.22, 13.196, 5.577], [6.812, 11.912, 4.84], [8.477, 5.276, 6.236], [12.221, 10.825, 7.722], [0.121, 6.211, 13.864], [5.403, 6.262, 4.209], [7.015, 2.197, 12.714], [12.07, 1.078, 12.924], [4.253, 0.124, 13.145], [2.432, 8.447, 3.927], [1.952, 13.156, 14.702], [13.677, 8.713, 4.223], [14.295, 0.29, 1.653], [1.327, 2.347, 14.248], [12.535, 3.894, 0.57], [9.17, 5.803, 2.487]], "Te": [[0.315, 2.438, 4.931], [4.496, 1.151, 9.408], [11.784, 7.383, 6.035], [6.701, 6.577, 13.357], [6.509, 4.585, 0.593], [11.904, 8.007, 0.854], [11.574, 5.787, 12.024], [2.969, 6.733, 0.824], [8.9, 13.243, 2.754], [13.276, 11.415, 1.069], [10.432, 13.669, 5.92], [8.345, 0.236, 9.561], [11.448, 9.025, 12.024], [14.781, 11.273, 11.197], [6.925, 12.874, 8.684], [3.113, 12.368, 9.443], [5.007, 5.466, 11.488], [4.39, 6.423, 7.792], [7.067, 12.754, 0.491], [9.427, 2.024, 3.959], [12.39, 4.687, 4.838], [8.448, 1.456, 6.937], [4.762, 0.481, 6.774], [5.778, 2.716, 3.126], [7.405, 10.599, 11.962], [7.537, 4.599, 9.484], [0.34, 0.076, 11.332], [10.863, 14.376, 1.182], [0.399, 9.724, 2.152], [10.602, 13.243, 10.437], [12.244, 11.772, 12.349], [9.157, 1.422, 0.33], [7.583, 8.846, 7.152], [4.669, 13.906, 3.316], [10.05, 9.459, 3.675], [0.766, 10.248, 7.379], [5.162, 11.693, 13.272], [12.212, 1.741, 4.032], [11.836, 0.545, 7.522], [5.572, 8.76, 10.506], [2.168, 0.104, 3.996], [0.867, 4.875, 10.0], [9.769, 8.816, 14.253], [12.204, 6.379, 8.592], [4.764, 1.258, 0.735], [9.376, 9.128, 9.379], [12.633, 2.645, 9.787], [4.987, 10.438, 8.366], [0.905, 0.793, 7.651], [4.506, 10.205, 4.621], [4.265, 3.843, 6.772], [6.904, 8.693, 1.543], [3.877, 9.405, 14.758], [8.852, 12.924, 13.258], [2.706, 8.701, 12.354]]}}, "run_times": ["melt and quench on a learned NEP in LAMMPS, and an anneal on PET-MAD-S 1.6, 6 runs (98 to 102 atoms): 616 to 684 s each on 4 vCPUs (Intel Xeon).", "r²SCAN+rVV10 relaxation in VASP, 6 runs (98 to 102 atoms): 634 to 3,331 s each on 16 vCPUs (AMD EPYC, Intel Xeon).", "r²SCAN response to a field in VASP, 2 runs (98 atoms): 3,107 to 3,146 s each on 16 vCPUs (AMD EPYC).", "r²SCAN+rVV10 force constants in VASP, 2 runs (98 atoms): 626 to 929 s each on 16 vCPUs (AMD EPYC, Intel Xeon).", "r²SCAN+rVV10 elastic constants in VASP, 6 runs (98 to 102 atoms): 897 to 3,017 s each on 16 vCPUs (AMD EPYC, Intel Xeon).", "HSE06 levels in VASP, 4 runs (98 to 102 atoms): 290 to 319 s each on 16 vCPUs (AMD EPYC).", "r²SCAN optical spectrum in VASP, 4 runs (98 to 102 atoms): 454 to 986 s each on 16 vCPUs (AMD EPYC, Intel Xeon).", "r²SCAN response to a field in VASP, with no result, 2 runs: 99 to 171 s each on 16 vCPUs (AMD EPYC, Intel Xeon)."]}